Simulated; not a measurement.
{"formula": "MnZrSnO6", "space_group": "P4_2nm", "property": "magnetocrystalline anisotropy and orbital moments", "method": {"name": "r²SCAN with spin–orbit coupling, in the projected form, by second variation, without the spins' canting", "program": "dft", "known_error": "On insulators with first-row d³ or high-spin d⁵ ions in our tests, it missed the measured anisotropy by up to 0.35 meV per magnetic atom. On eight of those in the DFT code, second variation missed by up to 0.13 meV, which was half of that crystal's measured value, and gave the wrong sign for one with a tiny anisotropy. r²SCAN has no unique form for spins that can tilt. On 60 random magnets with small cells, in the DFT code but with older PAW data and coarser k-meshes, the spin–orbit part in its multicollinear form, which we trust less, differed from the projected form's by a median of 21%, and had the other sign for 6."}, "notes": ["Spin–orbit coupling is added to the collinear state by second variation. In r²SCAN the spin moments within atomic spheres are Mn ±2.54 μB. This calculation leaves out the U, so its moments and gap differ from the ground state's. Without spin–orbit coupling, and on a rough k-mesh, the gap is about 1.8 eV.", "The anisotropy is for 0 K, and includes the dipolar energy. We haven't tested the orbital moments against measurements.", "The remaining notes are on the crystal's structure and ground state.", "In our tests on oxides, the gap in r²SCAN with a U missed measured ones by 0.5 eV on average, and was about as often too wide as too narrow.", "r²SCAN+U can choose the wrong magnetic order, or give one to a crystal that really has none."], "caution": "Some of these results are doubtful; see the notes after them.", "structure": {"cell": {"a": 4.69, "c": 9.326}, "sites": [["Mn", "2a", 0, 0, 0], ["Zr", "2a", 0, 0, 0.3327], ["Sn", "2a", 0, 0, 0.6655], ["O", "4c", 0.1855, 0.1855, 0.8429], ["O", "4c", 0.1898, 0.1898, 0.155], ["O", "4c", 0.2102, 0.2102, 0.5006]], "relaxed_in": "r²SCAN+U (U = 1.7 eV on Mn)", "starting_structure": "a calculated one from the Alexandria database"}, "values": {"anisotropy_constant_MJ_per_m3": -0.11, "anisotropy_energy_meV_per_magnetic_atom": -0.073, "easy_plane_at_right_angles_to": "c", "direction_is_clear_of_the_known_error": false, "orbital_moments_μB": {"spins along c": {"Mn": -0.015}, "spins along a": {"Mn": -0.018}}}, "ground_state": {"method": "r²SCAN+U", "program": "dft", "energy_above_hull_meV_per_atom": 84, "magnetic_order": "antiferromagnetic"}, "notes_on_the_results": {"notes": ["In the calculated order, spins are opposed in all of the Mn–Mn pairs at 4.69 Å and in half at 5.72 Å. The real crystal's pattern can be another.", "The spins come out lying in the plane at right angles to c. Along c they cost 0.073 meV per magnetic atom more, so K = −0.113 MJ/m³. In our tests on insulators semilocal functionals have missed by as much as this K, so which direction is easiest is in some doubt.", "In meV per magnetic atom, the energy along a less that along c is made of −0.083 from spin–orbit coupling in second variation and +0.011 from the dipolar fields between the atoms (without a sample's shape). Half the change in each element's spin–orbit energy is Mn −0.067, Zr −0.009, Sn −0.002, O −0.005. That splits what two elements cause together equally between them, and would add up to the first part if second order were exact.", "Orbital moments are means over a site's atoms, projected on orthogonalised (Löwdin) atomic orbitals, in second variation, and positive where parallel to the atom's spin.", "The dipolar part is summed over the spin density of the run without spin–orbit coupling. It leaves out each atom's field on itself, taking an atom to be all the points that lie nearest to it. With touching spheres as the atoms, it would be +0.006 meV per magnetic atom, in place of +0.011.", "In its projected form, r²SCAN sees the spin density only along the direction that is being tested, so a tilt of the spins away from that direction has no exchange field. Symmetry lets the spins cant when they lie along some of these directions. The projected form leaves out the energy of that canting, which can exceed the whole anisotropy, and reverse its sign. Second variation in the multicollinear form, which includes canting but can also give an ion a false anisotropy, above all one of spin ½, would make the whole energy along a less that along c −0.066 meV per magnetic atom, in place of −0.073.", "The finest k-mesh has 256 points, with a smearing of 0.05 eV. The directions are compared by their free energies at that smearing. The PAW data and the cutoff, of 594 eV, are the defaults of the DFT code."]}, "run_times": {"this_property": ["r²SCAN single point (36 atoms, 32 k-points, spin-polarised): 15 s on 8 vCPUs (Intel Xeon).", "NumPy and SciPy, dipolar sum over the spin density: 16 s on 8 vCPUs (Intel Xeon).", "r²SCAN single point with force-theorem magnetic anisotropy, continued from the converged state, 3 runs (36 atoms, 32 k-points, spin-polarised): from 65 s to 5.1 min (256-point k-mesh for the non-self-consistent bands) on 8 vCPUs (Intel Xeon), summing to 9.3 min.", "Together these used 79 vCPU-minutes."]}}